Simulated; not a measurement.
{"formula": "Ca2Ni3AlSi4", "space_group": "P-4m2", "property": "relaxed structure and formation energy", "method": {"name": "r²SCAN", "program": "dft", "known_error": "On alloys and other crystals with few anions or none in our tests, it missed measured formation enthalpies by 0.05 eV per atom and volumes by 1.5% on average. Its competing phases and elements may have used any of our builds. Put on one zero, their energies agreed within 0.13 meV per atom in nine of ten, but about one magnetic run in fifty ended in another state."}, "notes": ["A learned potential took the relaxation's first steps, and DFT finished it. No distortion of lower symmetry was looked for, except any that an order of spins or orbitals brings, so the crystal may be unstable against one.", "The hull is built from a list of measured and predicted phases of these elements, in the same method. Most of those were relaxed by a learned potential and then loosely by DFT, which in a few left the potential's cell as it was.", "In our tests the cohesive energies of 22 transition metals missed by 0.4 eV per atom on average, and a compound carries its elements' errors in proportion.", "The states at the Fermi level are averaged over about 0.1 eV.", "A label such as Ni1 counts that element's sites, in the structure's order.", "The formation energy is relative to fcc Ca, ferromagnetic fcc Ni, fcc Al and diamond Si.", "Our list of phases has no other structure of this formula, so none was compared."], "values": {"formation_energy_eV_per_atom": -0.599, "energy_above_hull_meV_per_atom": 26, "cohesive_energy_eV_per_atom": 4.64, "band_gap_eV": 0.0, "states_at_fermi_level_per_eV_per_atom": 0.4, "unenhanced_sommerfeld_coefficient_mJ_per_K2_per_mol_of_atoms": 0.95, "density_g_per_cm3": 4.21, "volume_Å3_per_atom": 15.58, "magnetic_order": "none", "dimensions_of_bonding": 3, "is_polar": false, "nearest_neighbours_Å": {"Ni–Si": 2.31, "Al–Si": 2.47, "Ca–Si": 3.01}, "neighbours": {"Ca": "8 Si (4 at 3.01 and 4 at 3.11 Å), 6 Ni (4 at 3.04 and 2 at 3.26 Å) and 2 Al at 3.26 Å", "Ni1": "4 Si at 2.47 Å, 4 Al at 2.79 Å and 4 Ca at 3.26 Å", "Ni2": "5 Si at 2.31 Å and 4 Ca at 3.04 Å", "Al": "4 Si at 2.47 Å, 4 Ni at 2.79 Å and 4 Ca at 3.26 Å", "Si1 and Si2": "4 Ni at 2.31 Å, 4 Si at 2.79 Å and 4 Ca at 3.11 Å [distorted cuboctahedron]", "Si3": "3 Ni (1 at 2.31 and 2 at 2.47 Å), 2 Al at 2.47 Å and 4 Ca at 3.01 Å"}, "shortest_distances_of_other_pairs_Å": {"Ni–Ni": 3.69, "Ca–Ca": 3.95, "Al–Al": 3.95}, "lowest_mixture_of_other_formulas": [{"formula": "CaNiSi2", "space_group": "Cmcm", "share_of_atoms": 0.8, "formation_energy_eV_per_atom": -0.613, "structure_is_by_analogy": true}, {"formula": "NiAl", "space_group": "Pm-3m", "share_of_atoms": 0.2, "formation_energy_eV_per_atom": -0.676, "structure_is_from": "the Materials Project"}], "energy_above_that_mixture_meV_per_atom": 26}, "structure": {"cell": {"a": 3.949, "c": 9.992}, "sites": [["Ca", "2g", 0, 0.5, 0.2593], ["Ni", "1a", 0, 0, 0], ["Ni", "2g", 0, 0.5, 0.6203], ["Al", "1b", 0.5, 0.5, 0], ["Si", "1c", 0.5, 0.5, 0.5], ["Si", "1d", 0, 0, 0.5], ["Si", "2g", 0, 0.5, 0.852]], "relaxed_in": "r²SCAN", "before_relaxation": {"source": "a calculated one from the Alexandria database", "space_group": "P-4m2", "cell": {"a": 3.96, "c": 10.127}, "sites": [["Ca", "2g", 0, 0.5, 0.2578], ["Ni", "1a", 0, 0, 0], ["Ni", "2g", 0, 0.5, 0.6219], ["Al", "1b", 0.5, 0.5, 0], ["Si", "1c", 0.5, 0.5, 0.5], ["Si", "1d", 0, 0, 0.5], ["Si", "2g", 0, 0.5, 0.8523]]}}, "notes_on_the_results": {"notes": ["No lower state came from starting with parallel or opposed spins."]}, "run_times": {"relaxation_and_ground_state": ["The learned potential PET-OMat, first guess at the structure, which DFT may not use (10 atoms): 10 s on 4 vCPUs (Intel Xeon).", "r²SCAN single point, 10 runs: from 9 s (10 atoms, 200 k-points, light settings) to 41 s (20 atoms, 98 k-points, spin-polarised, light settings) on 4 vCPUs (AMD EPYC), summing to 3.2 min.", "r²SCAN single point (20 atoms, 128 k-points, spin-polarised, light settings): 21 s on 16 vCPUs (AMD EPYC).", "r²SCAN relaxation (10 atoms, 256 k-points, 5 steps): 21 s on 4 vCPUs (AMD EPYC).", "r²SCAN single point with band energies (10 atoms, 294 k-points, bands at 149 k-points): 10 s on 16 vCPUs (AMD EPYC).", "Together these used 23 vCPU-minutes."]}}